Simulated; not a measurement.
{"formula": "C14H4N2O8Zn2", "space_group": "P4_2/mnm", "property": "spin–orbit splittings at the band edges", "method": {"name": "r²SCAN with spin–orbit coupling", "program": "dft", "known_error": "In our tests on 11 semiconductors with no atom heavier than tellurium, r²SCAN's split-off energies were typically 5% under the measured ones (in Carrier and Wei, arXiv:cond-mat/0403409), while its gaps are usually too narrow, and its spin splittings have had only one test against measurement (Sakano et al., arXiv:1205.3005)."}, "notes": ["The bands, and so the gap, were made self-consistent with spin–orbit coupling, with no atom moved.", "The crystal has an inversion, which with time reversal keeps every level twofold, so no band's spins are split.", "Coordinates of k are in the reciprocal axes of the conventional cell.", "The remaining notes are on the crystal's structure and ground state.", "The gap in r²SCAN+rVV10 is typically 20 to 30% too narrow, by our tests."], "structure": {"cell": {"a": 7.07, "c": 19.797}, "sites": [["Zn", "4e", 0, 0, 0.2222], ["C", "4e", 0, 0, 0.4626], ["C", "8j", 0.1152, 0.1152, 0.356], ["C", "8j", 0.1198, 0.1198, 0.4259], ["C", "8j", 0.2355, 0.2355, 0.3103], ["O", "8j", 0.2147, 0.2147, 0.2481], ["O", "8j", 0.3482, 0.3482, 0.3393], ["N", "4e", 0, 0, 0.3229], ["H", "8j", 0.2171, 0.2171, 0.4495]], "relaxed_in": "r²SCAN+rVV10", "starting_structure": "a measured one from the Crystallography Open Database"}, "values": {"r²SCAN_gap_without_the_coupling_eV": 2.76, "r²SCAN_gap_with_the_coupling_eV": 2.75, "valence_top_at": "near k = (0.29, 0, 0)", "conduction_bottom_at": "A", "valence_spin_splitting_meV": 0, "valence_spin_splitting_coefficient_α_eV_Å": 0, "conduction_spin_splitting_meV": 0, "conduction_spin_splitting_coefficient_α_eV_Å": 0}, "ground_state": {"method": "r²SCAN+rVV10", "program": "dft", "energy_above_hull_meV_per_atom": 201, "magnetic_order": "none"}, "notes_on_the_results": {"notes": ["Without the coupling, neither edge is a threefold level that lies clear of the other bands, so no split-off energy is given."]}, "run_times": {"this_property": ["r²SCAN single point (60 atoms, 16 k-points): 27 s on 4 vCPUs (AMD EPYC).", "r²SCAN single point (60 atoms, 50 k-points): 17 s on 16 vCPUs (AMD EPYC).", "r²SCAN single point with band energies, 3 runs (60 atoms, 16 k-points): from 12 s (bands at 7 k-points) to 20 s (bands at 23 k-points) on 16 vCPUs (AMD EPYC), summing to 50 s.", "r²SCAN+SOC single point with band energies (60 atoms, 16 k-points, with a search for the band edges over many further k-points): 40 s on 16 vCPUs (AMD EPYC).", "Together these used 30 vCPU-minutes."]}}